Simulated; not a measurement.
{"formula": "BaFe2(P2O7)2", "space_group": "C2/c", "property": "band gap", "method": {"name": "HSE06, without phonons or spin–orbit coupling", "program": "dft", "known_error": "In our tests on 44 magnetic insulators of 3d metals, HSE06 missed the measured gap, mostly an edge of absorption, by 0.7 eV on average, and was usually too wide."}, "notes": ["The least direct gap is taken within one spin.", "Excitations within a partly filled d shell can absorb light far below this gap.", "Coordinates of k are in the reciprocal axes of the conventional cell.", "The remaining notes are on the crystal's structure and ground state.", "A real form can lie above another if it is made at high pressure or temperature. DFT can also misrank two forms, as r²SCAN puts rutile above anatase, and hcp Co above bcc.", "r²SCAN+U can choose the wrong magnetic order, or give one to a crystal that really has none."], "caution": "The crystal's structure or ground state is in some doubt; see the notes after the results.", "structure": {"cell": {"a": 10.64, "b": 10.485, "c": 9.71, "beta": 103.21}, "sites": [["Ba", "4c", 0.25, 0.25, 0], ["Fe", "4a", 0, 0, 0], ["Fe", "4e", 0, 0.4506, 0.25], ["P", "8f", 0.0596, 0.3096, 0.5571], ["P", "8f", 0.2194, 0.0436, 0.2992], ["O", "8f", 0.0217, 0.1739, 0.5848], ["O", "8f", 0.0336, 0.4014, 0.8941], ["O", "8f", 0.0654, 0.3304, 0.4051], ["O", "8f", 0.1261, 0.0821, 0.1631], ["O", "8f", 0.1556, 0.0078, 0.4176], ["O", "8f", 0.1821, 0.4421, 0.2146], ["O", "8f", 0.1999, 0.3262, 0.6589]], "relaxed_in": "r²SCAN+U (U = 2.5 eV on Fe)", "starting_structure": "a measured one from the Crystallography Open Database"}, "values": {"band_gap_eV": 3.8, "gap_type": "between opposite spins", "valence_top_at": "Γ", "conduction_bottom_at": "Γ", "least_direct_gap_eV": 3.95, "least_direct_gap_at": "zone-boundary point k = (0.5, 0.5, 0)", "sizes_of_the_largest_moments_within_atomic_spheres_μB": {"Fe": 4.13}}, "ground_state": {"method": "r²SCAN+U", "program": "dft", "energy_above_hull_meV_per_atom": 8, "band_gap_eV": 2.66, "magnetic_order": "ferrimagnetic"}, "notes_on_the_results": {"notes": ["The valence top is in the spin of the positive moments, and the conduction bottom in the other.", "The remaining notes are on the crystal's structure and ground state.", "The crystal lies 8 meV per atom above another structure of this formula, a measured one (COD 1562446) in space group P-1.", "Its opposed Fe moments are equal, as in an antiferromagnet, and it counts as ferrimagnetic only because no symmetry relates their sites."]}, "run_times": {"this_property": ["HSE06 single point with band energies (42 atoms, 18 k-points, bands at 5 k-points, spin-polarised): 90 s on 32 vCPUs (AMD EPYC)."]}}